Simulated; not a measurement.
{"formula": "Ca5Ni9P7", "space_group": "P-6", "property": "plasma frequency and Fermi velocity", "method": {"name": "r²SCAN", "program": "The DFT code and BoltzTraP2 26.3.1", "known_error": "In our tests on 28 metals, its plasma frequencies missed the measured ones by 13% in the median and were mostly too high, most of all in the magnets Fe and FeSn, at 1.7 and 2.6 times the measured."}, "notes": ["BoltzTraP2 interpolated the bands from 90 irreducible k-points. The sums over the Fermi surface are at 300 K, without spin–orbit coupling. The plasma frequency is Drude's, unscreened. All electrons are taken to have one mean free path λ, which isn't calculated. Correlations that make electrons heavier are left out."], "caution": "The crystal's structure or ground state is in some doubt; see the notes after the results.", "values": {"plasma_frequency_eV": 1.56, "rms_fermi_velocity_1e5_m_per_s": 1.48, "resistivity_times_mean_free_path_1e-16_ohm_m2": 34.9, "lowest_plasma_frequency_eV": 1.11, "highest_plasma_frequency_eV": 2.2, "resistivity_times_mean_free_path_along_best_axis_1e-16_ohm_m2": 19.6, "resistivity_times_mean_free_path_along_worst_axis_1e-16_ohm_m2": 57.5}, "structure": {"cell": {"a": 9.968, "c": 3.763}, "sites": [["Ca", "1a", 0, 0, 0], ["Ca", "1d", "1/3", "2/3", 0.5], ["Ca", "3j", 0.426, 0.2036, 0], ["Ni", "3j", 0.1281, 0.7277, 0], ["Ni", "3k", 0.0852, 0.3543, 0.5], ["Ni", "3k", 0.4811, 0.4509, 0.5], ["P", "1f", "2/3", "1/3", 0.5], ["P", "3j", 0.0901, 0.4827, 0], ["P", "3k", 0.2349, 0.2554, 0.5]], "relaxed_in": "r²SCAN", "starting_structure": "a calculated one from the Materials Project"}, "ground_state": {"method": "r²SCAN", "program": "dft", "energy_above_hull_meV_per_atom": 75, "magnetic_order": "none"}, "notes_on_the_results": {"notes": ["The plasma frequency is 1.11 eV in the ab plane and 2.20 along c, with a root mean square of 1.56. On their own k-mesh, these sums have 0.66 states per eV and atom at the Fermi level.", "The resistivity times λ is 57.5 × 10⁻¹⁶ Ω m² in the ab plane and 19.6 along c, with a harmonic mean of 34.9.", "The remaining notes are on the crystal's structure and ground state.", "The crystal's relaxation moved far from the starting structure."]}, "run_times": {"this_property": ["r²SCAN single point with band energies, 3 runs (21 atoms, 176 k-points): from 27 s (bands at 35 k-points) to 1.8 min (bands at 320 k-points) on 16 vCPUs (Intel Xeon), summing to 2.8 min.", "BoltzTraP2, band interpolation and Boltzmann transport, 2 runs (21 atoms, 12 bands): 3 s (35 irreducible k-points) and 3 s (90 irreducible k-points) on 4 vCPUs (Intel Xeon).", "Together these used 44 vCPU-minutes."]}}